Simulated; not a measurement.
{"formula": "MnNiRhZn", "space_group": "F-43m", "property": "magnetocrystalline anisotropy and orbital moments", "method": {"name": "r²SCAN with spin–orbit coupling, by second variation with a local stand-in for r²SCAN's exchange–correlation kernel in the spins' response", "program": "dft", "known_error": "We haven't tested its orbital moments against measurements."}, "notes": ["Orbital moments are means over a site's atoms, within atomic spheres, in second variation, and positive where parallel to the atom's spin.", "The finest k-mesh has 729 points, with 42 empty bands and a smearing of 0.1 eV.", "The remaining notes are on the crystal's structure and ground state.", "r²SCAN can give a metal moments that are too large, or that the real one lacks, and can choose the wrong order."], "values": {"anisotropy_constant_MJ_per_m3": null, "spin_magnetisation_T": 1.02, "orbital_moments_μB": {"spins along a": {"Mn": 0.015, "Ni": 0.026, "Rh": -0.01}}}, "structure": {"cell": {"a": 5.896}, "sites": [["Mn", "4a", 0, 0, 0], ["Ni", "4c", 0.25, 0.25, 0.25], ["Rh", "4d", 0.75, 0.75, 0.75], ["Zn", "4b", 0.5, 0.5, 0.5]], "relaxed_in": "r²SCAN", "starting_structure": "a calculated one from the Alexandria database"}, "ground_state": {"method": "r²SCAN", "program": "dft", "energy_above_hull_meV_per_atom": 8, "magnetic_order": "ferromagnetic"}, "notes_on_the_results": {"notes": ["Spin–orbit coupling is added to the collinear state by second variation. In r²SCAN the spin moments within atomic spheres are Mn 3.69, Ni 0.62, Rh 0.31, Zn −0.05 μB.", "The crystal and its order are cubic, so to second order in the coupling no direction is favoured. The fourth-order constant that is left isn't calculated. In a metal it is usually some hundredths of a MJ/m³, but can be much more where an atom has a large orbital moment."]}, "run_times": {"this_property": ["r²SCAN single point with force-theorem magnetic anisotropy (4 atoms, 9×9×9 k-mesh, spin-polarised): 15 s on 4 vCPUs (AMD EPYC)."]}}